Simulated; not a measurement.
{"kind": "the pinning of a ferroelectric domain wall by a point defect", "material": "ZnO", "phase": "wurtzite (P6₃mc), whose non-polar parent has flat hexagonal layers. That phase is assumed, and needn't be the stable one, nor switch in practice", "condition": "on its own relaxed lattice", "wall": "180° wall on (21-30), an IDB* with a kink every 2½ cells, whose step moves those kinks", "defect": "B in place of Zn, with a charge of +1", "site": "at (0.333, 0.667, 0) of the non-polar parent's cell", "method": "Plane-wave PAW DFT at 0 K, with no applied field and no zero-point energy, in our DFT code, whose builds are named with the runs below. The main method is r²SCAN+rVV10, on whose forces the structures were relaxed. The periodic cell has 216 sites and two walls, and is 29 Å long. Its vectors are held at the clean cell's, midway through a step. The defect repeats every 8.5 Å along the wall, one to 89 Å², and every energy is for that area. A uniform background balances its charge, with no correction. Its images make a charged sheet, whose field can attract a wall that is more polarisable than a domain. One wall was put at 8 places, 1.1 Å apart. At each, the defect began on its own site, wherever the switching had carried that, and its diffusion wasn't searched. Deep in a domain the defect lies 8.8 Å or more from either wall. Each time DFT relaxed it, the learned potential PET-MAD then relaxed 11 shaken copies, and DFT tried the lowest other forms that it found, and those from the wall's other places, if any. A wall's stated distance leaves out any slide or lean of under a fifth of a step. At its lowest place, the host's moves and any empty site count from a clean cell whose wall lies only about there, which can shift them by 0.1 Å or more. A climbing elastic band joins each place to the next. It began on the clean wall's path, and on another too where PET-MAD found a lower one from other orders of the moving rows. The values in r²SCAN, PBEsol, LDA and HSE06 are single points on the main method's structures, stretched to each one's own lattice, which tend to agree better than separate relaxations would. Our DFT code's energies are on a shifted 2×2×1 k-mesh, at a cutoff of 540 eV (510 in HSE06). Its search for lower electronic states was on for each of those points, which were closed shells, without spin.", "numerical_checks": "For 55 cases in AlN, GaN and ZnO, a cell of 1.5 or 2 times the area, with longer columns, changed 54 bindings by 0.012 eV on average (7% of their mean size, and 0.15 eV at most, though some under 0.04 eV rose by half or more), and one by 0.22 eV, or 46% (GaN's N vacancy with a charge of +3, which took another form in the wider cell). But the barrier through the defect, less the clean wall's, fell in 46 of the 47 that have one, on average by about 100% of its mean size, and in nine enough to change its sign. For three defects in PbTiO₃, at 2.25 times the area, those two changes were 27% and 87%. For six at HfO₂'s Pbca wall, at twice the area, they were 7% and 104%, and for a charged vacancy the second changed sign. At another of HfO₂'s (010) walls three bindings fell by 8 to 38%, most for a charged vacancy that had held the wall partway through a step. So barriers, and such bindings, hold only for the cell that is named. Other walls of fluorites, and the niobates, hadn't been compared so. In 16 cases VASP's bindings on the same structures differed by 4% on average. Three times as many shaken copies changed none of 15 defects in AlN, HfO₂ and PbTiO₃ by over 1 meV, but shakes can miss a lower form altogether. Only fluorites can have had such starts, and the method says if they did. ", "series": ["The 180° wall on (21-30), an IDB* with a kink every 2½ cells, whose step moves those kinks, in ZnO, on its own relaxed lattice, with a defect at (0.333, 0.667, 0) of the non-polar parent's cell, in a supercell of 216 sites, changing the defect"], "lab_check": "No measured barrier or binding energy was found, nor any directly measured wall energy, so those are unchecked. The main method met five of six marks on walls' structure and gap, which were set beforehand. At GaN's (10-10) wall one domain's Ga layers lie 7.5 pm along c from the other's N layers, against a measured 8 ± 1 (7% less), and the wall expands by 4.7 pm, against 0 ± 4, which is the miss (1.7% of the planes' spacing; Labat et al., doi:10.1021/acsnano.5b03857). That plane is lower than (11-20), as is seen. The gap there is unchanged within 0.4%, where luminescence suggests a fall of 0.55% (arXiv:1607.04036). That met its mark only barely, so small changes of a gap shouldn't be trusted. In GaN with 31% Sc, the steps between facing columns are 2% larger for the metals, and 15% smaller for N, than those imaged in a film that its authors modelled at that share (arXiv:2312.08645).", "frame": "The wall lies in the xy plane, with the domain A above it and B below, and a step moves it upwards, so that B grows. From the non-polar parent, A's cations are shifted against its anions towards +x, and B's towards −x, and at a 90° wall both towards +z as well. A row is a line of atoms along x.", "meanings": "The binding energy is how far the lowest of the wall's places lies below the defect deep in the domain that it prefers. It's about zero or negative for a defect that repels the wall. The highest climb is the largest rise from any place to a later one as the wall passes, where steps beyond those calculated are taken to have the clean barrier.", "binding_energy_eV": {"r²SCAN+rVV10": 0.193, "r²SCAN": 0.196, "PBEsol": 0.195, "LDA": 0.2, "HSE06": 0.217}, "energy_deep_in_B_less_that_deep_in_A_eV": {"r²SCAN+rVV10": 0.0, "r²SCAN": 0.0, "PBEsol": -0.001, "LDA": 0.0, "HSE06": -0.001}, "clean_wall's_barrier_eV": {"r²SCAN+rVV10": 0.491, "r²SCAN": 0.486, "PBEsol": 0.482, "LDA": 0.524, "HSE06": 0.486}, "barrier_of_the_step_through_the_defect_upwards_and_downwards_eV": {"r²SCAN+rVV10": [0.44, 0.45], "r²SCAN": [0.395, 0.406], "PBEsol": [0.524, 0.534], "LDA": [0.625, 0.633], "HSE06": [0.397, 0.41]}, "highest_climb_to_pass_the_defect_upwards_and_downwards_eV": {"r²SCAN+rVV10": [0.685, 0.685], "r²SCAN": [0.682, 0.683], "PBEsol": [0.677, 0.678], "LDA": [0.724, 0.725], "HSE06": [0.703, 0.704]}, "agreement": "The methods agree on the sign of the defect's binding energy to the wall, and span 11% of the largest value. The methods disagree on the sign of the barrier of the step through the defect, as the mean of its two directions, less the clean wall's, and span 182% of the largest value. The methods agree on the sign of the highest climb to pass the defect, in the harder direction, less the clean wall's barrier, and span 11% of the largest value.", "as_the_wall_passes": {"states": ["defect deep in A", "wall 3.5 Å below the defect", "top of band 1", "wall 2.5 Å below the defect", "top of band 2", "wall 1.4 Å below the defect", "top of band 3", "wall 0.3 Å below the defect", "top of band 4", "wall 0.7 Å above the defect", "top of band 5", "wall 1.8 Å above the defect", "top of band 6", "wall 2.8 Å above the defect", "top of band 7", "wall 3.9 Å above the defect", "defect deep in B"], "energies_eV": {"r²SCAN+rVV10": [0.0, 0.016, 0.417, -0.071, 0.29, -0.083, 0.312, -0.163, 0.277, -0.174, 0.216, -0.193, 0.272, -0.09, 0.403, 0.003, 0.0], "r²SCAN": [0.0, 0.016, 0.414, -0.071, 0.286, -0.094, 0.292, -0.178, 0.218, -0.188, 0.207, -0.196, 0.264, -0.09, 0.398, 0.002, 0.0], "PBEsol": [0.0, 0.013, 0.406, -0.072, 0.277, -0.089, 0.291, -0.172, 0.352, -0.182, 0.199, -0.196, 0.26, -0.089, 0.392, 0.0, -0.001], "LDA": [0.0, 0.014, 0.444, -0.075, 0.307, -0.081, 0.339, -0.165, 0.459, -0.174, 0.231, -0.2, 0.296, -0.093, 0.43, 0.001, 0.0], "HSE06": [0.0, 0.019, 0.419, -0.07, 0.29, -0.115, 0.264, -0.205, 0.192, -0.218, 0.198, -0.205, 0.253, -0.09, 0.398, 0.002, -0.001]}}, "in_r²SCAN+rVV10": {"clean_wall_energy_mJ_per_m2": 209, "single_domain": {"lattice_Å": {"a": 3.226, "c": 5.195}, "change_of_polarisation_as_the_wall_passes_by_Berry_phases_µC_per_cm2": 170.3}, "deep_in_A": {"B in place of Zn": {"distances_to_the_nearest_counter_ions_Å": [1.52, 1.52, 1.53, 1.53, 3.28], "Bader_charge": 2.41}, "furthest_move_of_a_host_atom": "O, by 0.46 Å"}, "deep_in_B": {"B in place of Zn": {"distances_to_the_nearest_counter_ions_Å": [1.52, 1.52, 1.53, 1.53, 3.28], "Bader_charge": 2.41}, "furthest_move_of_a_host_atom": "O, by 0.46 Å"}, "at_the_lowest_of_the_wall's_places": {"B in place of Zn": {"distances_to_the_nearest_counter_ions_Å": [1.51, 1.51, 1.53, 1.53, 3.29], "Bader_charge": 2.42}, "furthest_move_of_a_host_atom": "O, by 0.45 Å"}}, "from_the_last_filled_level_to_the_first_empty_one_on_the_k-mesh_deep_in_A_deep_in_B_and_at_the_lowest_place_eV": {"about": "The charged sheet bends the bands across this cell, which can narrow these by 1 eV or more, and in a squat cell its images can widen them. So they're neither the crystal's gap nor a lone defect's level.", "r²SCAN+rVV10": [1.84, 1.83, 1.81], "HSE06": [3.0, 3.0, 2.98], "with_the_walls_and_no_defect": {"r²SCAN+rVV10": 2.1, "HSE06": 3.34}}, "structure_in_r²SCAN+rVV10": {"about": "The atoms within 3.9 Å of the defect at the lowest of the wall's places, in Å from it.", "atoms": ["B 0.000 0.000 0.000", "O 0.490 1.409 0.250", "O 0.489 -0.943 1.078", "O -1.533 0.002 -0.005", "O 0.493 -0.497 -1.364", "Zn -2.438 1.776 0.320", "Zn -2.454 -1.180 1.366", "Zn 0.044 -2.917 0.972", "Zn 2.528 -0.606 -1.713", "Zn -2.519 -0.613 -1.731", "Zn 0.003 0.620 -3.067", "Zn 0.019 2.967 -1.031", "Zn 2.592 1.753 0.277", "Zn 0.004 -2.428 -2.015", "Zn 2.606 -1.204 1.333", "Zn 0.578 -0.547 3.154", "Zn 0.577 2.419 2.105", "O 3.291 -0.011 -0.014", "O -1.955 -3.000 1.005", "O -1.953 0.616 -3.126", "O -1.949 -2.442 -2.079", "O -1.935 3.043 -1.056", "O 0.030 1.258 3.542", "O 0.659 2.439 -2.787", "O 0.655 -3.736 -0.682"]}, "run_times": ["r²SCAN+rVV10 relaxation of the unit cell in our DFT code, with starts or steps proposed by the learned potential PET-MAD, and its Berry phases (4 atoms): 22 s on 8 vCPUs (AMD EPYC).", "r²SCAN+rVV10 relaxations and elastic bands of a clean wall in our DFT code, with starts or steps proposed by the learned potential PET-MAD (108 atoms): 1,025 s on 8 vCPUs (AMD EPYC).", "r²SCAN+rVV10 single points in our DFT code, with a search for lower electronic states (108 atoms): 145 s on 8 vCPUs (AMD EPYC).", "r²SCAN+rVV10 relaxations and elastic bands of the clean wall in the defect's cell, in our DFT code, with starts or steps proposed by the learned potential PET-MAD (216 atoms): 2,469 s on 32 vCPUs (AMD EPYC).", "r²SCAN+rVV10 relaxations of the defect with the wall at one place, in our DFT code, with starts or steps proposed by the learned potential PET-MAD, 10 runs (216 atoms): 191 to 528 s each on 16 vCPUs (AMD EPYC, Intel Xeon).", "r²SCAN+rVV10 relaxations in our DFT code, where the defect's forms at the wall's places differed, from each other's (216 atoms): 2,341 s on 16 vCPUs (Intel Xeon).", "r²SCAN+rVV10 elastic bands of one step of the wall, in our DFT code, with starts or steps proposed by the learned potential PET-MAD, 7 runs (216 atoms): 1,396 to 3,236 s each on 16 vCPUs (AMD EPYC, Intel Xeon).", "r²SCAN+rVV10 single points in our DFT code, with a search for lower electronic states, 2 runs (216 atoms): 410 to 1,367 s each on 16 vCPUs (AMD EPYC, Intel Xeon).", "r²SCAN relaxation of the unit cell in our DFT code, with starts or steps proposed by the learned potential PET-MAD, and its Berry phases (4 atoms): 23 s on 8 vCPUs (AMD EPYC).", "r²SCAN single points in our DFT code, with a search for lower electronic states, 2 runs (216 atoms): 437 to 1,451 s each on 16 vCPUs (AMD EPYC).", "PBEsol relaxation of the unit cell in our DFT code, with starts or steps proposed by the learned potential PET-MAD, and its Berry phases (4 atoms): 19 s on 8 vCPUs (AMD EPYC).", "PBEsol single points in our DFT code, with a search for lower electronic states, 2 runs (216 atoms): 432 to 1,874 s each on 16 vCPUs (Intel Xeon).", "LDA relaxation of the unit cell in our DFT code, with starts or steps proposed by the learned potential PET-MAD, and its Berry phases (4 atoms): 22 s on 8 vCPUs (AMD EPYC).", "LDA single points in our DFT code, with a search for lower electronic states, 2 runs (216 atoms): 385 to 877 s each on 16 vCPUs (AMD EPYC).", "HSE06 relaxation of the unit cell in our DFT code, with starts or steps proposed by the learned potential PET-MAD (4 atoms): 25 s on 8 vCPUs (AMD EPYC).", "HSE06 single points in our DFT code, with a search for lower electronic states (216 atoms): 5,694 s on 32 vCPUs (AMD EPYC).", "HSE06 single points in our DFT code, with a search for lower electronic states (216 atoms): 376 s on one H100."]}